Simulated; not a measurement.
{"formula": "MgMn4S8", "space_group": "R-3m", "property": "magnetic moments under pressure", "method": {"name": "r²SCAN, from cells of slightly less and more volume with the shape and atoms relaxed, at 0 K", "program": "dft", "known_error": "In our tests of r²SCAN on three strongly magnetic metals, the net moment's fall with pressure was within 12% of the measured one in two of them, but three times too small in YFe₂, and in 29 crystals whose d ln m/d ln V was 1 or more, another meta-GGA found no magnetic order in half, and typically differed by a factor of two in the rest."}, "notes": ["The remaining notes are on the crystal's structure and ground state.", "Without a U, r²SCAN can turn an insulating sulfide or selenide with moments into a metal, as r²SCAN did GaV₄S₈ in our tests, though most such metals had no gap in HSE06 either.", "r²SCAN can give a metal moments that are too large, or that the real one lacks, and can choose the wrong order."], "caution": "The crystal's structure or ground state is in some doubt; see the notes after the results.", "values": {"log_moment_slope_with_log_volume": 0.41, "hydrostatic_bulk_modulus_GPa": 45.1}, "structure": {"cell": {"a": 6.914, "c": 18.145}, "sites": [["Mg", "3a", 0, 0, 0], ["Mn", "3b", 0, 0, 0.5], ["Mn", "9d", 0.5, 0, 0.5], ["S", "6c", 0, 0, 0.2376], ["S", "18h", 0.1597, 0.8403, 0.0933]], "relaxed_in": "r²SCAN", "starting_structure": "a calculated one from the Materials Project"}, "ground_state": {"method": "r²SCAN", "program": "dft", "energy_above_hull_meV_per_atom": 32, "magnetic_order": "ferrimagnetic", "kind_of_order_is_decided_in_this_method": false}, "notes_on_the_results": {"notes": ["With 2% less and more volume (steps of 0.02 in ln V), and the shape and atoms relaxed, in the same magnetic order, the pressure changes by +0.94 and −0.86 GPa, which is a bulk modulus of 45.1 GPa. Each 1% of volume changes a by 0.23% and c by 0.54%.", "The integral of the spin density's size, which is 1.20 μB per atom, changes by −0.81% when squeezed and by +0.81% when stretched, so d ln m/d ln V is 0.41. The net moment changes by +0.050 and −0.045 μB per formula unit.", "The remaining notes are on the crystal's structure and ground state.", "The magnetic order is undecided, since the lowest states are too close to rank with confidence.", "The Mn ions lie on a symmetry axis and, by a rough count from the net moment, may have their d level partly filled, and no run started from a Jahn–Teller distortion that alternates from ion to ion. So r²SCAN could have missed a gap that needs such a distortion, or an order of the orbitals or charges."]}, "run_times": {"this_property": ["r²SCAN relaxation in a fixed cell, 5 runs (13 atoms, 7×7×7 k-mesh, spin-polarised): from 15 s (2 steps) to 25 s (4 steps) on 16 vCPUs (AMD EPYC), summing to 1.7 min."]}}